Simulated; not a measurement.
{"formula": "SrMnPtO6", "space_group": "P312", "property": "altermagnetism and spin splitting", "method": {"name": "r²SCAN", "program": "dft", "known_error": "Its classing of a given order agreed with a second analysis for all 137 antiferromagnets in our tests, so it is as sure as the calculated order and structure."}, "notes": ["The values leave out spin–orbit coupling.", "The remaining notes are on the crystal's structure and ground state.", "With spin–orbit coupling a gap in r²SCAN is usually too narrow, so it needn't be nearer the real one than the gap without.", "The magnetic orders were compared without spin–orbit coupling, which is strong on Pt, and can change which is lowest.", "r²SCAN can choose the wrong magnetic order, or give one to a crystal that really has none."], "caution": "The crystal's structure or ground state is in some doubt; see the notes after the results.", "structure": {"cell": {"a": 5.086, "c": 5.348}, "sites": [["Sr", "1a", 0, 0, 0], ["Mn", "1d", "1/3", "2/3", 0.5], ["Pt", "1f", "2/3", "1/3", 0.5], ["O", "6l", 0.0113, 0.3863, 0.6979]], "relaxed_in": "r²SCAN", "starting_structure": "a calculated one from the Alexandria database"}, "values": {"is_altermagnet": false, "largest_spin_moment_within_a_sphere_μB": 2.29}, "ground_state": {"method": "r²SCAN", "program": "dft", "energy_above_hull_meV_per_atom": 74, "magnetic_order": "antiferromagnetic"}, "notes_on_the_results": {"notes": ["In the calculated order, spins are opposed in all of the Mn–Pt pairs at 2.94 Å. The real crystal's pattern can be another.", "It isn't an altermagnet, since a translation takes one spin's atoms to the other's, which makes the two spins' bands the same at every k-point. None of the orders that were searched is one.", "The remaining notes are on the crystal's structure and ground state.", "Against the structure on which the magnetic orders were first compared, the lowest one's relaxation strains the crystal by up to 1.9% and shifts atoms by up to 0.08 Å.", "Without a U, the gap in r²SCAN of a compound with moments on an open d shell can be several times too narrow."]}}